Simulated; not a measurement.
{"formula": "Zr5Pb3", "space_group": "P6_3/mcm", "property": "a structure, formation energy and energy above competing phases from up to four learned potentials", "method": {"name": "a look by learned potentials, starting from the crystal as relaxed in r²SCAN", "program": "UPET 0.3.1; MACE 0.3.16; ASE 3.30", "run_in": "the learned potential PET-MAD", "as_run": ["Learned potentials relaxed the crystal again, with its symmetry kept, so the structure and all values here come from their relaxations and not from DFT's. They give no moments and no gap. This is PET-MAD's structure."], "in_general": "Up to four learned potentials, and not DFT, relax the crystal, its elements and its likeliest competing phases: PET-MAD 1.6 and PET-OMATPES, which learned r²SCAN, and PET-OMat and MACE-MPA-0, which learned PBE. The first that suits it gives the values. None has dispersion or tells magnetic orders apart. For nine in ten dense, nonmagnetic crystals, volume was within 1% of r²SCAN's, and energy above competing phases within 25 meV per atom. ASE relaxes each structure, and our own scripts compare their energies. A gas is taken as a solid, with a fixed correction to r²SCAN's gas in the potentials that learned that functional."}, "notes": ["potential | learned from | space group | volume (Å³ per atom) | formation energy (eV per atom) | height above the lowest mixture (meV per atom)", "Fixed settings of the potentials' relaxations of a crystal and its competing phases, unless a run says otherwise: BFGS moves the atoms and the cell together, in steps of up to 0.15 Å, until the forces are under 0.003 eV/Å or ten energies in a row lie within 0.04 meV per atom. It stops after 300 steps, or fewer in a cell of over 20 atoms, and has then settled only if its energy moved by under 2 meV per atom in the last fifth of those steps."], "structure": {"cell": {"a": 8.626, "c": 5.863}, "sites": [["Zr", "4d", "1/3", "2/3", 0], ["Zr", "6g", 0.2478, 0, 0.25], ["Pb", "6g", 0.6099, 0, 0.25]], "relaxed_in": "r²SCAN", "starting_structure": "a measured one from the Crystallography Open Database"}, "values": {"volume_in_a_learned_potential_at_its_own_relaxed_structure_in_Å³_per_atom": 23.64, "formation_energy_in_a_learned_potential_at_its_own_relaxed_structures_in_eV_per_atom": -0.376, "energy_above_competing_phases_in_a_learned_potential_at_its_own_relaxed_structures_in_meV_per_atom": -9}, "notes_on_the_results": {"notes": ["Learned potentials relaxed the crystal again, with its symmetry kept, so the structure and all values here come from their relaxations and not from DFT's. They give no moments and no gap. This is PET-MAD's structure.", "Relaxed Zr₅Pb₃: space group P6_3/mcm, 16 atoms in the primitive cell, 23.64 Å³ per atom, 9.46 g/cm³", "{\"group\": \"P6_3/mcm\", \"cell\": {\"a\": 8.618, \"c\": 5.881}, \"sites\": [[\"Zr\", \"4d\", \"1/3\", \"2/3\", 0], [\"Zr\", \"6g\", 0.2458, 0, 0.25], [\"Pb\", \"6g\", 0.6089, 0, 0.25]]}", "Neighbours: Zr1 has 8 Zr (2 at 2.94 and 6 at 3.63 Å) and 6 Pb at 3.04 Å. Zr2 has 5 Pb (2 at 2.95, 1 at 3.13 and 2 at 3.20 Å) and 10 Zr (4 at 3.62, 4 at 3.63 and 2 at 3.67 Å). Pb has 9 Zr at 2.95 to 3.20 Å and 2 Pb at 3.49 Å.", "PET-MAD | r²SCAN | P6_3/mcm | 23.64 | −0.376 | −9", "PET-OMATPES | r²SCAN | P6_3/mcm | 23.67 | −0.378 | −13", "PET-OMat | PBE | P6_3/mcm | 23.75 | −0.262 | −11", "MACE-MPA-0 | PBE | P6_3/mcm | 24.03 | −0.259 | −15", "Each potential's energies are on its own scale. It relaxed the elements too, and the listed phases that were likeliest to compete: 11 compounds of other formulas. In PET-MAD the energy above these competing phases is −9 meV per atom, which is the height above the mixture.", "In PET-MAD, the lowest mixture is 87% Zr₂₀Pb₁₃ (structure by analogy, space group P2/m) and 13% Zr₃Pb (structure by analogy, space group Pm-3m), by atoms. In PET-OMATPES and MACE-MPA-0, it is 87% Zr₂₀Pb₁₃ (structure by analogy, space group P2/m) and 13% Zr₃Pb (structure by analogy, space group Pm-3n), by atoms. In PET-OMat, it is 69% Zr₂₀Pb₁₃ (structure by analogy, space group P2/m) and 31% Zr₂Pb (from Alexandria, space group Pnma), by atoms.", "Relaxing the crystal took 8 steps in PET-MAD, 9 steps in PET-OMATPES (from PET-MAD's result), 8 steps in PET-OMat and 9 steps in MACE-MPA-0."]}, "run_times": {"this_calculation": ["The learned potentials MACE-MPA-0, PET-MAD, PET-OMat and PET-OMATPES, relaxation in each, 16 runs: from 16 s (16 atoms) to 35 s (33 atoms) on 4 vCPUs (AMD EPYC), summing to 6.4 min."]}}